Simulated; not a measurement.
{"formula": "USi2", "space_group": "P6/mmm", "property": "orbital make-up of the electronic states", "method": {"name": "r²SCAN, with Löwdin's projections of the states", "program": "our DFT code", "known_error": "In our tests on 61 crystals, our DFT code and VASP agreed within 0.05 eV on a centre and 1 point on a share nine times in ten, but another choice of orbitals often changes a share by 10 to 60% of itself, and typically moves a centre by 0.1 eV, or by 0.3 for an early metal's d and 0.7 for a metal's p."}, "notes": ["Our DFT code projects the states on free atoms' orbitals, made orthogonal by Löwdin's method, and our own script averages over energy, so counts and shares are approximate.", "A shell's centre is the mean energy of the middle 80% of its filled states, over all its element's atoms, and its marks are the means around their 10% and 90% points. Its count includes its share of the bonds, so a formally empty shell has one too.", "Energies are from the Fermi level, and states are counted down to −12 eV, or −17 for U 6d and Si 3p. A shell may have gaps between its marks, so its centre is a mean and needn't be a level. Weight in a distant band can pull a mark far out, and the centre too.", "In reality the 5f states of U are much changed by spin–orbit coupling and by correlation, which are left out, so their figures are only a rough guide.", "Densities of states are of both spins, and are converged to about 5%, except beside narrow peaks and in dips. Those at the Fermi level are averaged over about 0.1 eV, so beside a steep edge they take in its tail.", "The rest of the states lies in shells that aren't named, such as most elements' outer s, or in no orbital, as between the atoms. Most metals' empty p shells aren't projected on, so their neighbours' counts and shares take in part of that weight.", "The d shell of U is wide enough to take in part of the neighbours' states, so its weight in the filled states and at the Fermi level can be too high.", "The remaining notes are on the crystal's structure and ground state.", "A partly filled 5f shell has several states in r²SCAN, and a calculation can end in one that is up to 0.1 eV per atom above the lowest, with another gap and another ranking of the magnetic orders. In our tests, r²SCAN's volumes for metals with moments on uranium ran from 4% too small to 7% too large.", "DFT can miss strong correlation in the 5f bands of uranium, so the real states at the Fermi level may be quite different.", "r²SCAN can give a metal moments that are too large, or that the real one lacks, and can choose the wrong order."], "caution": "The crystal's structure or ground state is in some doubt; see the notes after the results.", "structure": {"cell": {"a": 4.017, "c": 3.986}, "sites": [["U", "1a", 0, 0, 0], ["Si", "2d", "1/3", "2/3", 0.5]], "relaxed_in": "r²SCAN", "starting_structure": "a measured one from the Crystallography Open Database"}, "values": {"filled_shells": {"U 6d": {"electrons_per_atom": 2.9, "centre_eV": -3.35, "lower_mark_eV": -9.4, "upper_mark_eV": -0.7}, "U 5f": {"electrons_per_atom": 3.0, "centre_eV": -0.69, "lower_mark_eV": -2.2, "upper_mark_eV": -0.2}, "Si 3p": {"electrons_per_atom": 2.6, "centre_eV": -4.14, "lower_mark_eV": -8.5, "upper_mark_eV": -1.3}}, "states_at_the_fermi_level_per_eV_per_atom": 0.69, "mean_states_per_eV_per_atom_in_ranges_from_the_fermi_level": {"−1.5 to 0 eV": 0.93, "−0.3 to 0 eV": 0.64, "0 to 0.3 eV": 0.78, "0 to 1.5 eV": 1.36}, "shares_at_the_fermi_level_percent": {"U 5f": 68, "Si 3p": 13, "U 6d": 12, "the rest": 6}, "states_at_the_fermi_level_per_eV_per_atom_of_its_element": {"U 6d": 0.26, "U 5f": 1.42, "Si 3p": 0.13}}, "ground_state": {"method": "r²SCAN", "program": "our DFT code", "energy_above_hull_meV_per_atom": 0, "magnetic_order": "antiferromagnetic"}, "notes_on_the_results": {"notes": ["Within 1.5 eV of the Fermi level the density of states, per eV and atom and averaged over about 0.1 eV, is highest (2.23) at +1.20 eV. Within 1.5 eV of the Fermi level it is lowest (0.35) at −1.40 eV.", "The remaining notes are on the crystal's structure and ground state.", "The ground state's moments on uranium are the spins alone, without the orbital moments that spin–orbit coupling brings. The real moments on uranium, and their order, may be quite different, and in many such metals they vanish.", "In its magnetic order, a distortion strains the crystal by up to 0.4%, which is averaged out in the structure that is given."]}, "run_times": {"this_property": ["Our DFT code, r²SCAN single point with density of states (12 atoms, 180 k-points, 1,440-point k-mesh for the density of states, spin-polarised): 1.7 min on 16 vCPUs (Intel Xeon)."]}}